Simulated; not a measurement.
{"property": "capture of carriers at a defect's level", "host": "bixbyite In₂O₃", "formula": "In2O3", "space_group": "Ia-3", "defect": "Zr on a site of In next to a vacancy of O", "symbol": "Zr_In–v_O", "level": "(+2/+1)", "lies_on": "site 2 of In's 2 kinds (6 O at a mean 2.19 Å in the crystal)", "series": ["Capture at the levels of Zr_In–v_O in bixbyite In₂O₃", "Capture at the (+2/+1) level of Zr_In in bixbyite In₂O₃, alone and with a neighbouring defect", "Capture at the (+2/+1) level of v_O in bixbyite In₂O₃, alone and with a neighbouring defect"], "method": "Every value is calculated by DFT, and not measured, in our plane-wave PAW DFT code. Each is under its method's name: the screened hybrid HSE06; DD-r²SCAN, which is r²SCAN with a share of 1/ε∞ = 0.232 of unscreened exact exchange; the middle-range hybrid HISS; or plain r²SCAN, whose gap is too narrow. The cell has 160 sites, on r²SCAN's lattice, with one mean-value k-point and smooth cutoffs centred on 510 eV (HSE06 and HISS) and 540 eV (DD-r²SCAN and r²SCAN). Each charge's start came from a search of many sites, shapes and spins in r²SCAN and HSE06, on an earlier build. HSE06 relaxed those starts. To find two states that a downhill path joins, one charge's structure is then given the other charge and relaxed. Each method relaxed both states at those spins, and followed each along the line through the minima, with closed shells kept unpolarised. Lower electronic states were searched for at both minima's structures, and not at the other points. The points take a looser SCF tolerance than the default, which moved a test's energy by under 0.2 meV. Where the carrier leaves its orbital on the defect, the difference of the two curves is extended as a straight line. Levels have Kumagai and Oba's correction (Phys. Rev. B 89, 195205), and count from that method's own band edges. The ions beyond the cell are added, as a second vibration that a point charge displaces, to the relaxation energies, Huang–Rhys factors, light, barriers and cross-sections. Cross-sections follow Alkauskas, Yan and Van de Walle (Phys. Rev. B 90, 075202), on each method's anharmonic curves. All take HSE06's electron–phonon coupling with the bands within 26 meV of the edge, uncorrected for the cell's charge, and a point charge's Sommerfeld factor at HSE06's harmonic mean mass. That analysis is by our own code. There is no spin–orbit coupling, dispersion term, vibrational entropy or narrowing of the gap by vibrations.", "lab_check": {"result": "This kind missed most of the marks that were set before it was compared with measurements. Only its levels passed. The figures are HSE06's, mostly for Si, Ge and GaN, and no gate oxide or silicon nitride was checked.", "levels": "Passed in HSE06 and DD-r²SCAN, and missed in the other two. 55 of 57 were found, and missed by 0.13 eV on average (10% of the gap), and by up to 0.67. DD-r²SCAN's missed by 0.13, HISS's by 0.18 and r²SCAN's by 0.28. Differences within a host missed by 0.14 eV, which is 90% of their mean size, though those over 0.2 eV had the right sign in 93% of pairs. The only three in oxides (Ga₂O₃ and ZnO) were all about 0.4 eV too shallow (34 to 71% of their depth). HSE06's gaps of GaN and AlN are 8% too narrow, and the other hybrids' 5 to 16% too wide. Oxides' gaps may be further off.", "relaxation_energies": "Missed. 20 were too large by 0.17 eV on average (53% of the measured mean), as an offset and not a factor, and the other hybrids' were larger still. In GaN about 0.07 eV of that comes from how the measured ones are defined. Changes within a host were good to 28%, and those over 0.1 eV had the right sign in 96% of pairs. Ten phonon energies were 37% too low, largely as they leave out the ions beyond the cell.", "light": "Missed. All 16 energies were too low, by 0.45 eV on average (17%; DD-r²SCAN's missed by 12% and HISS's by 11%) and by up to 1.3 in ZnO, though changes over 0.2 eV within a host all had the right sign. Ten widths in GaN were within 11% on average, but their order was unreliable.", "cross_sections": "Missed badly. 30 of 44 got a value. The 16 that release under three times their relaxation energy were off by a median factor of 10, and by up to 10⁵. The other 14 were off by a median factor of about 6,000, and by up to 10¹⁰ or more, nearly all too low, as were all 7 at attractive centres.", "barriers": "Missed. The cross-sections' own had a value for only 11, which missed by 0.02 eV on average, or as much as their size. Of the 16 classical barriers on the curves, 8 were under 0.1 eV, and the rest were 0.12 to 2.3 eV. So a high barrier or a small cross-section here doesn't show that the real capture is slow."}, "known_error": "A random sample, of 69 levels of 25 defects, was repeated in HSE06 in a cell about twice as large, at one k-point. In gaps over 2 eV the levels moved by 0.3% of the gap on average, the relaxation energies by 1.5% of their mean and the barriers by 5% of theirs. In narrower gaps those were 1.3%, 7% and 27%, the last mostly in a few cases. Cross-sections typically moved under twofold, but at worst by over 10⁵ (in Ge). By the later, fuller set of those repeats, about one in nine distances between the minima, and one in seven Huang–Rhys factors, moved by 10% or more. Searching 26 crossings in all coordinates changed their barriers by about 20% of their mean, and lowered 5 by over 0.1 eV. In a small cell, VASP's HSE06 repeated 172 sums of the two relaxation energies to 0.3% of their mean in the wider gaps, and to 0.5% in the narrower. In one more it ended in another electronic state, and was 55% higher. A barrier that rests on an extended curve is rough. Searching 61 defects again, with three times the random moves, found a lower state at 7 of their 183 stable charges (4%).", "definitions": "Q is the mass-weighted distance along the straight line from the higher charge's minimum (x = 0) to the lower's (x = 1). A charge's relaxation energy is its energy at the other's structure above its own minimum. Its phonon energy is from the cell's curvature along Q about that minimum, and its Huang–Rhys factor counts the phonons in its relaxation. A barrier on the curves is the least classical energy at which the two states meet, with the carrier at its band's edge. Tunnelling or a crossing off the line can make a real activation energy far lower, and a repulsive centre's field adds to it. Marcus's is (released − λ)²/4λ, for the mean relaxation energy λ, where the two are within twofold. A capture is inverted if it releases more than the final charge's relaxation energy. Light's energies are vertical ones, between the level and that band's edge. They're given where they lie in the gap and both charges keep the carrier on the defect, and don't show that it glows. A width is at half height, for a Gaussian. It takes one vibration along the line for all those in the cell, and so is narrower than they would give wherever soft and stiff ones both take part. A cross-section is for direct capture by many phonons alone, into one final structure, and is the coefficient over √(3kT/m), with the density-of-states mass. It leaves out capture through excited or hydrogen-like states, other vibrations, Auger capture and light, so a real one can be far larger. The carrier is taken to be in its band, though many oxides trap holes by themselves. A host's atom between the sites, with an empty site beside it, has sometimes just swung aside by about 1 Å, with its bonds whole. A small v is a vacancy.", "notes_with_values_in_HSE06_unless_they_name_another_method": ["In this host HSE06 traps a hole with no defect, about 0.12 eV from its band's edge. So a defect binds one only by as much as its level is deeper than that."], "band_gap_eV": {"HSE06": 2.6, "DD-r²SCAN": 3.52, "HISS": 3.55, "r²SCAN": 1.67}, "level_above_valence_band_eV": {"HSE06": 2.37, "DD-r²SCAN": 2.92, "HISS": 2.99, "r²SCAN": 1.6}, "distance_between_the_minima_u½Å": {"HSE06": 3.9, "DD-r²SCAN": 3.7, "HISS": 3.9, "r²SCAN": 3.58}, "longest_move_of_an_atom_Å": {"HSE06": 0.23, "DD-r²SCAN": 0.23, "HISS": 0.25, "r²SCAN": 0.21}, "part_of_each_relaxation_energy_from_ions_beyond_the_cell_eV": 0.22, "states": [{"charge": 2, "net_spin_μB": 1, "structure_in_HSE06": "One Zr lies on a 6-fold site of In, with 5 O at 1.96 to 2.17 Å. A 4-fold site of O is empty, 2.37 Å from the Zr.", "relaxation_energy_eV": {"HSE06": 0.8, "DD-r²SCAN": 0.88, "HISS": 1.0, "r²SCAN": 0.62}, "phonon_energy_meV": {"HSE06": 14, "DD-r²SCAN": 18, "HISS": 19, "r²SCAN": 12}, "Huang_Rhys_factor": {"HSE06": 46.0, "DD-r²SCAN": 39.0, "HISS": 44.0, "r²SCAN": 38.0}}, {"charge": 1, "net_spin_μB": 0, "structure_in_HSE06": "One Zr lies on a 6-fold site of In, with 5 O at 1.98 to 2.18 Å. A 4-fold site of O is empty, 2.35 Å from the Zr.", "relaxation_is_a_rough_one_from_an_extended_curve_in": "HSE06, DD-r²SCAN, HISS and r²SCAN", "relaxation_energy_eV": {"HSE06": 0.58, "DD-r²SCAN": 0.58, "HISS": 0.68, "r²SCAN": 0.45}, "phonon_energy_meV": {"HSE06": 16, "DD-r²SCAN": 18, "HISS": 19, "r²SCAN": 13}, "Huang_Rhys_factor": {"HSE06": 26.0, "DD-r²SCAN": 23.0, "HISS": 27.0, "r²SCAN": 20.0}}], "electron_capture": {"reaction": "Zr_In–v_O(+2) + e⁻ → Zr_In–v_O(+1)", "centre": "attractive", "energy_released_eV": {"HSE06": 0.23, "DD-r²SCAN": 0.6, "HISS": 0.55, "r²SCAN": 0.07}, "barrier_rests_on_an_extended_curve_in": "HSE06, DD-r²SCAN, HISS and r²SCAN", "barrier_on_the_curves_eV": {"HSE06": 0.05, "DD-r²SCAN": 0.0, "HISS": 0.01, "r²SCAN": 0.08}, "Marcus's_barrier_eV": {"HSE06": 0.08, "DD-r²SCAN": 0.01, "HISS": 0.02, "r²SCAN": 0.1}, "absorbed_light_that_frees_the_carrier_eV": {"HSE06": 1.03, "DD-r²SCAN": 1.48, "HISS": 1.55, "r²SCAN": 0.7}, "doubts_on_the_cross_section": "A value over 2.0e-13 cm² passes what s-wave scattering allows at 300 K, so it only shows that the capture is very fast.", "direct_multiphonon_cross_section_at_300_K_cm²": {"HSE06": 9.9e-13, "DD-r²SCAN": 1.1e-11, "HISS": 8.3e-12, "r²SCAN": 2.8e-13}, "its_range_among_the_hybrids_in_decades": 1.0, "in_HSE06": {"coupling_eV_per_u½Å": 0.17, "coupling_taken_at": "Zr_In–v_O(+1)", "Sommerfeld_factor_at_300_K": 14.0, "coefficient_at_300_K_cm³_per_s": 2.5e-05, "cross_section_cm²": {"150 K": 1.1e-12, "450 K": 8.8e-13}, "its_activation_energy_near_300_K_eV": -0.01}}, "hole_capture": {"reaction": "Zr_In–v_O(+1) + h⁺ → Zr_In–v_O(+2)", "centre": "repulsive", "energy_released_eV": {"HSE06": 2.37, "DD-r²SCAN": 2.92, "HISS": 2.99, "r²SCAN": 1.6}, "Marcus's_barrier_eV": {"HSE06": 1.02, "DD-r²SCAN": 1.64, "HISS": 1.38, "r²SCAN": 0.52}, "emitted_light_eV": {"HSE06": 1.57, "DD-r²SCAN": 2.03, "HISS": 1.99, "r²SCAN": 0.97}, "its_width_at_0_K_eV": {"HSE06": 0.41, "DD-r²SCAN": 0.42, "HISS": 0.44, "r²SCAN": 0.38}, "doubts_on_the_cross_section": "The coupling along the line is very weak, as it is where symmetry forbids it, so other vibrations, or a band just past the edge, may carry the capture. A point charge overstates the repulsion of so heavy or weakly screened a carrier.", "direct_multiphonon_cross_section_at_300_K_cm²": {"HSE06": "under 1e-24", "DD-r²SCAN": "under 1e-24", "HISS": "under 1e-24", "r²SCAN": "under 1e-24"}, "in_HSE06": {"coupling_eV_per_u½Å": 0.002, "coupling_taken_at": "Zr_In–v_O(+1)", "Sommerfeld_factor_at_300_K": 3.1e-06}}, "agreement_between_methods": {"the_level_lies": {"in the gap's upper half": "HSE06, DD-r²SCAN, HISS and r²SCAN"}, "the_lower_barrier_on_the_curves_is": {"the electron's": "HSE06, DD-r²SCAN, HISS and r²SCAN"}, "the_electron's_capture_is": {"not inverted": "HSE06, HISS and r²SCAN", "inverted": "DD-r²SCAN"}, "the_hole's_capture_is": {"inverted": "HSE06, DD-r²SCAN, HISS and r²SCAN"}, "range_of_λ_among_the_hybrids_as_percent_of_its_mean": 19}, "atoms_in_HSE06": {"orbital_that_takes_the_carrier": "By Löwdin's projections at x = 0.5 and one k-point, which can make like atoms differ, it has 16% on In1 (mostly p), 10% on In2 (mostly p) and 7% on In3 (mostly p), and 15% on the half of the atoms that is furthest from the defect.", "bonds_and_near_distances_that_change_most_Å_from_+2_to_+1": ["In2–In1 3.978 → 3.600", "In3–In1 4.080 → 3.743", "In2–In3 3.580 → 3.397", "In1–O8 2.158 → 2.285", "O3–In1 2.211 → 2.333", "In4–O3 2.367 → 2.269", "In6–O7 2.301 → 2.217", "In2–O9 2.110 → 2.184", "O3–In5 2.272 → 2.210"], "shortest_distances_between_a_vacancy's_neighbours_Å": ["In–Zr 3.56 → 3.39 (3.37 in the perfect crystal)", "In–In 3.58 → 3.40 (3.36 in the perfect crystal)", "In–Zr 3.55 → 3.45 (3.36 in the perfect crystal)", "In–Zr 3.63 → 3.52 (3.37 in the perfect crystal)", "In–In 3.98 → 3.60 (3.84 in the perfect crystal)", "In–In 4.08 → 3.74 (3.86 in the perfect crystal)"], "columns": "atom | place at x = 0, in Å from the defect's middle | move to x = 1, in Å | moments at x = 0 and 1, in μB | Bader charges likewise", "nearest_atoms": ["Zr1 | 0.66 0.76 -0.63 | -0.03 -0.02 -0.01 | 0.08 0.00 | 2.63 2.62", "O1 | 2.12 1.61 -1.62 | -0.01 0.00 -0.01 | 0.00 0.00 | -1.32 -1.33", "O2 | 1.94 -0.32 0.55 | 0.06 0.03 -0.04 | 0.02 0.00 | -1.36 -1.35", "O3 | -0.14 -0.63 -1.90 | 0.04 0.07 -0.14 | 0.04 0.00 | -1.34 -1.35", "O4 | -0.15 1.85 0.92 | 0.01 0.04 -0.02 | 0.02 0.00 | -1.34 -1.35", "O5 | -0.61 2.11 -1.76 | 0.00 0.01 0.00 | 0.00 0.00 | -1.35 -1.35", "In1 | -1.67 -1.92 -0.95 | 0.07 0.10 0.20 | 0.16 0.00 | 1.71 1.35", "In2 | -1.68 0.72 2.03 | 0.01 -0.12 -0.11 | 0.12 0.00 | 1.78 1.66", "In3 | 1.03 -1.61 2.09 | -0.10 0.03 -0.09 | 0.08 0.00 | 1.85 1.77", "O6 | -0.27 -0.32 3.27 | -0.02 0.00 0.05 | 0.03 0.00 | -1.30 -1.30", "O7 | -2.55 -2.93 0.65 | -0.07 -0.08 0.04 | 0.05 0.00 | -1.31 -1.31", "In4 | -1.66 0.71 -3.12 | 0.02 -0.02 -0.01 | 0.01 0.00 | 1.97 1.97", "In5 | 0.93 -2.24 -3.10 | -0.01 0.02 0.00 | 0.01 0.00 | 1.97 1.97", "O8 | -3.05 -3.07 -2.14 | 0.04 0.04 0.06 | 0.00 0.00 | -1.31 -1.31", "O9 | -2.61 2.11 3.32 | 0.04 -0.05 -0.04 | 0.00 0.00 | -1.31 -1.31", "In6 | -3.82 -4.41 -0.57 | 0.01 0.01 0.01 | 0.01 0.00 | 1.97 1.97"]}, "curves_in_HSE06": {"columns": "x | Q in u½Å | the cell's energy in eV above its own minimum, of Zr_In–v_O(+2) | of Zr_In–v_O(+1). Brackets mark a point that the curve leaves out, as one charge's electrons are changing their state there or before it, and a dash one that wasn't obtained.", "points": ["-2.46 | -9.59 | 2.689 | –", "-1.83 | -7.13 | 1.182 | (1.548)", "-0.55 | -2.14 | 0.061 | (0.344)", "0.00 | 0.00 | 0.000 | (0.211)", "0.25 | 0.97 | 0.027 | (0.149)", "0.50 | 1.95 | 0.122 | 0.082", "0.75 | 2.92 | 0.303 | 0.025", "1.00 | 3.90 | 0.578 | 0.000", "1.62 | 6.33 | 1.692 | 0.237", "1.96 | 7.66 | 2.557 | 0.623", "2.39 | 9.33 | (3.855) | 1.415", "2.83 | 11.03 | (5.238) | 2.615"]}, "host_crystal": {"primitive_cell_Å": ["5.0785 5.0785 5.0785", "5.0785 -5.0785 -5.0785", "-5.0785 5.0785 -5.0785"], "supercell_matrix": [[-1, 1, 0], [-1, -1, -2], [-1, -2, -1]], "nearest_image_Å": 14.4, "means_over_directions_in_r²SCAN": {"optical_permittivity": 4.31, "static_permittivity": 10.5, "mean_longitudinal_optical_phonon_meV": 70}, "masses_of_one_band_and_valley_in_HSE06": {"electron": {"density_of_states": 0.22, "harmonic_mean": 0.22}, "hole": {"density_of_states": 5.0, "harmonic_mean": 4.4}}}, "notes_on_the_results": {"notes_with_values_in_HSE06_unless_they_name_another_method": ["In the search for starts this pair at +2 and +1 lay above its separated parts at every Fermi level, so there it isn't bound, and would last only while they can't move."]}, "run_times": ["HSE06 relaxation and search for lower electronic states in our DFT code, 3 runs (159 atoms): 23 to 29 s each on one H100.", "HSE06 in our DFT code: both charges' relaxations, the points of both curves, and the searches for lower electronic states (159 atoms): 186 s on one H100.", "HSE06 relaxation of the perfect supercell, and band edges in the primitive cell, in our DFT code (160 atoms): 18 s on one H200.", "HSE06 electron–phonon couplings with the band edges in our DFT code (159 atoms): 363 s on one H100.", "DD-r²SCAN in our DFT code: both charges' relaxations, the points of both curves, and the searches for lower electronic states (159 atoms): 246 s on one H100.", "DD-r²SCAN relaxation of the perfect supercell, and band edges in the primitive cell, in our DFT code (160 atoms): 17 s on one H100.", "HISS in our DFT code: both charges' relaxations, the points of both curves, and the searches for lower electronic states (159 atoms): 274 s on one H100.", "HISS relaxation of the perfect supercell, and band edges in the primitive cell, in our DFT code (160 atoms): 38 s on one H200.", "r²SCAN in our DFT code: both charges' relaxations, the points of both curves, and the searches for lower electronic states (159 atoms): 1,018 s on 32 vCPUs (AMD EPYC 9755).", "r²SCAN relaxation of the perfect supercell, and band edges in the primitive cell, in our DFT code (160 atoms): 28 s on 32 vCPUs (AMD EPYC)."]}